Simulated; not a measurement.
{"formula": "RbGeCl2F", "space_group": "P2_1/m", "property": "refractive index and optical absorption", "method": {"name": "r²SCAN+rVV10 by independent particles, moved to HSE06's gap, without excitons, local fields, phonons or spin–orbit coupling", "program": "dft", "known_error": "In our tests on 54 crystals with direct gaps over 1.2 eV, it missed the refractive index measured below the gap by 3% on average, while Abbe numbers were about a quarter too high, and absorption near the edge was often only half the measured."}, "notes": ["The onsets rest on HSE06's gap, which is too narrow in such halides, and leave out excitons, which lower a real edge and so take back part of that error. In our tests on five, that gap lay from 1.5 eV under the measured edge of absorption to 0.3 above it.", "Coordinates of k are in the reciprocal axes of the conventional cell.", "The remaining notes are on the crystal's structure and ground state.", "The gap of a halide in r²SCAN+rVV10 is typically 25 to 35% too narrow, by our tests."], "structure": {"cell": {"a": 5.377, "b": 7.359, "c": 7.857, "beta": 110.48}, "sites": [["Rb", "2e", 0.1454, 0.25, 0.2987], ["Ge", "2e", 0.4938, 0.25, 0.9072], ["Cl", "4f", 0.349, 0.0154, 0.6904], ["F", "2e", 0.1877, 0.25, 0.9543]], "relaxed_in": "r²SCAN+rVV10", "starting_structure": "a calculated one, made by putting other elements into a structure from the Materials Project or the Crystallography Open Database and relaxing it with the learned potential PET-OMat"}, "values": {"refractive_index_at_long_wavelengths": 1.67, "electronic_permittivity": 2.78, "refractive_index_at_589_nm": 1.7, "refractive_index_at_589_nm_by_polarisation": {"along a": 1.59, "perpendicular to the ab plane": 1.74, "along b": 1.76}, "birefringence_at_long_wavelengths": 0.154, "birefringence_at_589_nm": 0.176, "abbe_number": 29, "onset_of_direct_absorption_at_1_per_μm_eV": 5.31, "onset_above_band_gap_eV": 0.02, "onset_of_direct_absorption_at_10_per_μm_eV": 5.46, "direct_absorption_at_589_nm_per_μm": 0, "efficiency_of_an_ideal_solar_cell_0.5_μm_thick_by_direct_absorption_percent": 0.0}, "ground_state": {"method": "r²SCAN+rVV10", "program": "dft", "energy_above_hull_meV_per_atom": 71, "magnetic_order": "none"}, "notes_on_the_results": {"notes": ["Every transition is moved up by 0.71 eV, which makes the least direct gap 5.29 eV, as in HSE06. That is also its band gap.", "The transition across r²SCAN+rVV10's least direct gap, at a point near k = (0.5, 0.32, 0), is weak: its Kane energy 2|p|²/m is 0.29 eV, as a mean over polarisations. The first transition at that point whose mean Kane energy is 1 eV or more lies 0.25 eV higher.", "Some polarisation reaches 1 per μm at 5.29 eV, and at 5.43 eV all of them do, a spread of 0.14 eV. The first polarisation lies at 13° from c and the last nearly perpendicular to the bc plane, 80° apart.", "Up to 12 eV, the mean ε₂, smoothed by 0.1 eV, has peaks of 3.3 at 6.4 eV, 2.8 at 8.0 eV and 2.7 at 10.8 eV."]}, "run_times": {"this_property": ["HSE06 single point with band energies (10 atoms, 20 k-points, bands at 13 k-points): 15 s on 16 vCPUs (AMD EPYC).", "r²SCAN+rVV10 single point with independent-particle optics (10 atoms, 60 k-points, 96 bands, k·p interpolation between the k-points): 59 s on 4 vCPUs (Intel Xeon).", "r²SCAN+rVV10 single point with independent-particle optics (10 atoms, 60 k-points, 1 k-point for the optics, 29 empty bands): 30 s on 4 vCPUs (Intel Xeon).", "Together these used 9.9 vCPU-minutes."]}}